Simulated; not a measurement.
{"material": "AgNbO₃/AgTaO₃ on PrScO₃(001)", "family": "junctions of perovskite oxides", "design": {"substrate": "PrScO3", "face": "001", "first": "AgNbO3", "second": "AgTaO3"}, "junction": "AgNbO₃/AgTaO₃ on PrScO₃(001)", "structure": "perovskite", "substrate": "PrScO₃", "face": "(001)", "method": {"program": "dft", "version": "0.2.0 for most permittivities and relaxations of superlattices", "settings": "PAW at 520 eV. Each layer is relaxed in r²SCAN as a strained bulk crystal. Its band edges are those of a dielectric-dependent hybrid, which is PBE0 with its share of exact exchange set once to the inverse of the layer's electronic permittivity in r²SCAN. r²SCAN adds the shifts from a finer k-mesh and from spin–orbit coupling. The potentials at the atoms of an r²SCAN superlattice line up the two layers, whose middles are held while the interfaces relax, and the barriers are the mean of its two interfaces'."}, "check_against_measurements": {"summary": "The barrier for holes was compared with five measured junctions (Schafranek et al., 2011; Treske et al., 2015; Baniecki et al., 2017; Kim et al., 2019; Hoffmann et al., 2026), which are too few for a verdict. Two of the five are photoemission values that their authors think 0.3 and 0.4 eV too small, and two more junctions were left out since laboratories disagree. Its mean error was 0.58 eV in a value, more than the measured values' mean size of 0.34 eV, and 0.43 eV in a change between two junctions, which beats predicting no change (0.73 eV) only through one of the five. Two barriers calculated as 1.1 eV were measured as 0.16 and 0.30 eV, and one calculated as −0.54 eV as 0.15 eV. HSE06, which hadn't been chosen beforehand, did better on the same five, with 0.37 eV in a value and 0.16 eV in a change. The barrier for electrons did worse than predicting no change, with a mean error of 1.2 eV on six junctions, whose values were derived from valence offsets and gaps, or from tunnelling fits that their authors call underestimates (Kim et al., 2017 and 2019; Cho et al., 2021). Alloys and the gaps are unchecked.", "properties": {"barrier for holes": {"bar": "missed, with too few cases, an error in a change of 0.43 eV, against a bar of 0.35 and 0.73 for predicting no change, and an error in a value of 0.58 eV, against a bar of 0.17", "least_change_taken_as_resolved": "0.75 eV"}}, "failed": {"barrier for electrons": "an error in a change of 0.83 eV, against a bar of 0.13 and 0.27 for predicting no change"}}, "warnings": "An alloy is one small ordered cell, the interfaces are undoped, and the atoms don't vibrate. Whether a layer could be grown, or would relax its strain, separate or take another structure, is untested. Each bulk layer keeps a centre of inversion, so a ferroelectric is calculated unpolarised. The superlattice's free planes can polarise. In five junctions with a titanate, barring their moves in the plane changed the r²SCAN line-up by up to 0.05 eV. Relaxed in the DFT code's r²SCAN, eleven alloys' lattice constants lay from 0.1% below to 0.8% above the interpolated ones, so an alloy's strains can be out by that much. Two B cations in equal amounts are in rock-salt order, whose gap may be far from a random alloy's. The layers share an AO plane at one interface and a BO₂ plane at the other, and the barriers are the mean of the two. Those planes leave no charge even where the cations' valences differ, so any electron gas is left out.", "definitions": "The barrier for electrons is the second layer's conduction edge less the first's, and that for holes is the first's valence edge less the second's. Of the four methods, the last is the result, and the only one that the check against measurements speaks of. The substrate only sets the lattice in the plane. Strain is positive under tension, against a lattice that in an alloy is interpolated linearly between calculated ones.", "barriers_from_the_first_layer_into_the_second_eV": {"r²SCAN": {"electrons": 0.648, "holes": 0.065}, "HSE06": {"electrons": 0.738, "holes": 0.056}, "dielectric-dependent hybrid": {"electrons": 0.78, "holes": 0.202}, "that hybrid with spin–orbit coupling": {"electrons": 0.762, "holes": 0.202}}, "calculated_alignment": "straddling (type I)", "layers": [{"material": "AgNbO₃", "is_an_ordered_model_of_an_alloy": false, "strains_along_the_cell_vectors_in_the_plane_percent": [2.75, 2.75], "principal_strains_in_the_plane_percent": [2.75, 2.75], "strain_along_the_growth_percent": -1.4, "mean_bonds_A": {"Nb–O": 2.013}, "mean_B_O_B_angles_degrees": {"in the plane": 165.9, "across the plane": 158.1}, "electronic_permittivity_r2scan": 7.1, "share_of_exact_exchange": 0.141, "orbitals_of_the_edges_r2scan": {"valence": {"O 2p": 0.623, "Ag 4d": 0.377}, "conduction": {"Nb 4d": 0.999}}, "gap_eV": {"r²SCAN": 1.501, "HSE06": 2.45, "dielectric-dependent hybrid": 2.294, "that hybrid with spin–orbit coupling": 2.21}, "structure_before_relaxing_A": {"symbols": ["O", "O", "O", "O", "O", "O", "O", "O", "O", "O", "O", "O", "Nb", "Nb", "Nb", "Nb", "Ag", "Ag", "Ag", "Ag"], "cell": [[5.708, 0.0, 0.0], [0.0, 5.708, 0.0], [0.0, 0.0, 7.728968]], "positions": [[1.2843, 1.5697, -0.193223], [4.1383, 1.2843, 0.193223], [1.5697, 4.4237, -0.193223], [4.4237, 4.1383, 0.193223], [0.285402, 0.0, 1.932242], [2.568598, 2.854, 1.932242], [1.2843, 1.5697, 4.057707], [4.1383, 1.2843, 3.671261], [1.5697, 4.4237, 4.057707], [4.4237, 4.1383, 3.671261], [-0.285402, 0.0, 5.796726], [3.139402, 2.854, 5.796726], [0.0, 0.0, 0.0], [2.854, 2.854, 0.0], [0.0, 0.0, 3.864484], [2.854, 2.854, 3.864484], [2.854, 0.0, 1.932242], [0.0, 2.854, 1.932242], [2.854, 0.0, 5.796726], [0.0, 2.854, 5.796726]]}, "structure_after_relaxing_A": {"symbols": ["O", "O", "O", "O", "O", "O", "O", "O", "O", "O", "O", "O", "Nb", "Nb", "Nb", "Nb", "Ag", "Ag", "Ag", "Ag"], "cell": [[5.708, 0.0, 0.0], [0.0, 5.708, 0.0], [0.0, 0.0, 7.745693]], "positions": [[1.42708, 1.42688, 7.496968], [4.28108, 1.42712, 0.248724], [1.42692, 4.28088, 7.496968], [4.28092, 4.28112, 0.248724], [0.37468, -0.000163, 1.936423], [2.47932, 2.853837, 1.936423], [1.42708, 1.42688, 4.12157], [4.28108, 1.42712, 3.624122], [1.42692, 4.28088, 4.12157], [4.28092, 4.28112, 3.624122], [5.33332, 0.000163, 5.809269], [3.22868, 2.854163, 5.809269], [0.0, -0.0, 0.0], [2.854, 2.854, 0.0], [0.0, -0.0, 3.872846], [2.854, 2.854, 3.872846], [2.882654, -4.5e-05, 1.936423], [-0.028654, 2.853955, 1.936423], [2.825346, 4.5e-05, 5.809269], [0.028654, 2.854045, 5.809269]]}}, {"material": "AgTaO₃", "is_an_ordered_model_of_an_alloy": false, "strains_along_the_cell_vectors_in_the_plane_percent": [2.77, 2.77], "principal_strains_in_the_plane_percent": [2.77, 2.77], "strain_along_the_growth_percent": -1.22, "mean_bonds_A": {"Ta–O": 2.01}, "mean_B_O_B_angles_degrees": {"in the plane": 167.2, "across the plane": 160.0}, "electronic_permittivity_r2scan": 5.95, "share_of_exact_exchange": 0.168, "orbitals_of_the_edges_r2scan": {"valence": {"O 2p": 0.632, "Ag 4d": 0.368}, "conduction": {"Ta 5d": 0.999}}, "gap_eV": {"r²SCAN": 2.214, "HSE06": 3.244, "dielectric-dependent hybrid": 3.276, "that hybrid with spin–orbit coupling": 3.173}, "structure_before_relaxing_A": {"symbols": ["O", "O", "O", "O", "O", "O", "O", "O", "O", "O", "O", "O", "Ta", "Ta", "Ta", "Ta", "Ag", "Ag", "Ag", "Ag"], "cell": [[5.708, 0.0, 0.0], [0.0, 5.708, 0.0], [0.0, 0.0, 7.726166]], "positions": [[1.2843, 1.5697, -0.193167], [4.1383, 1.2843, 0.193167], [1.5697, 4.4237, -0.193167], [4.4237, 4.1383, 0.193167], [0.28538, 0.0, 1.931542], [2.56862, 2.854, 1.931542], [1.2843, 1.5697, 4.056251], [4.1383, 1.2843, 3.669916], [1.5697, 4.4237, 4.056251], [4.4237, 4.1383, 3.669916], [-0.28538, 0.0, 5.794625], [3.13938, 2.854, 5.794625], [0.0, 0.0, 0.0], [2.854, 2.854, 0.0], [0.0, 0.0, 3.863083], [2.854, 2.854, 3.863083], [2.854, 0.0, 1.931542], [0.0, 2.854, 1.931542], [2.854, 0.0, 5.794625], [0.0, 2.854, 5.794625]]}, "structure_after_relaxing_A": {"symbols": ["O", "O", "O", "O", "O", "O", "O", "O", "O", "O", "O", "O", "Ta", "Ta", "Ta", "Ta", "Ag", "Ag", "Ag", "Ag"], "cell": [[5.708, 0.0, 0.0], [0.0, 5.708, 0.0], [0.0, 0.0, 7.757847]], "positions": [[1.426796, 1.42719, 7.531257], [4.280796, 1.42681, 0.22659], [1.427204, 4.28119, 7.531257], [4.281204, 4.28081, 0.22659], [0.341435, 9.6e-05, 1.939462], [2.512565, 2.854096, 1.939462], [1.426796, 1.42719, 4.105514], [4.280796, 1.42681, 3.652333], [1.427204, 4.28119, 4.105514], [4.281204, 4.28081, 3.652333], [5.366565, -9.6e-05, 5.818385], [3.195435, 2.853904, 5.818385], [0.0, 0.0, 0.0], [2.854, 2.854, 0.0], [0.0, 0.0, 3.878923], [2.854, 2.854, 3.878923], [2.879116, -3.2e-05, 1.939462], [-0.025116, 2.853968, 1.939462], [2.828884, 3.2e-05, 5.818385], [0.025116, 2.854032, 5.818385]]}}], "superlattice": {"thicknesses_A": {"AgNbO₃": 21.3, "AgTaO₃": 25.2}, "atoms_held": [1, 3, 6, 8, 11, 14, 17, 20, 23, 26, 29, 31, 34, 36, 39, 42, 45, 48, 51, 53, 56, 59, 63, 66, 70, 73, 76, 79, 82, 85, 89, 92, 95, 98, 102, 105, 108, 111, 115, 118], "structure_before_relaxing_A": {"symbols": ["O", "O", "O", "O", "O", "O", "O", "O", "O", "O", "O", "O", "O", "O", "O", "O", "O", "O", "O", "O", "O", "O", "O", "O", "O", "O", "O", "O", "O", "O", "O", "O", "O", "Nb", "Nb", "Nb", "Nb", "Nb", "Nb", "Nb", "Nb", "Nb", "Nb", "Nb", "Ag", "Ag", "Ag", "Ag", "Ag", "Ag", "Ag", "Ag", "Ag", "Ag", "Ag", "O", "O", "O", "O", "O", "O", "O", "O", "O", "O", "O", "O", "O", "O", "O", "O", "O", "O", "O", "O", "O", "O", "O", "O", "O", "O", "O", "O", "O", "O", "O", "O", "O", "O", "O", "O", "O", "O", "O", "Ta", "Ta", "Ta", "Ta", "Ta", "Ta", "Ta", "Ta", "Ta", "Ta", "Ta", "Ta", "Ta", "Ag", "Ag", "Ag", "Ag", "Ag", "Ag", "Ag", "Ag", "Ag", "Ag", "Ag", "Ag", "Ag"], "cell": [[5.708, 0.0, 0.0], [0.0, 5.708, 0.0], [0.0, 0.0, 46.513659]], "positions": [[1.42708, 1.42688, 46.264934], [1.42708, 1.42688, 7.496968], [1.42708, 1.42688, 15.242661], [4.28108, 1.42712, 7.994417], [4.28108, 1.42712, 15.74011], [1.42692, 4.28088, 46.264934], [1.42692, 4.28088, 7.496968], [1.42692, 4.28088, 15.242661], [4.28092, 4.28112, 7.994417], [4.28092, 4.28112, 15.74011], [0.37468, 5.707837, 1.936423], [0.37468, 5.707837, 9.682116], [0.37468, 5.707837, 17.427809], [2.47932, 2.853837, 1.936423], [2.47932, 2.853837, 9.682116], [2.47932, 2.853837, 17.427809], [1.42708, 1.42688, 4.12157], [1.42708, 1.42688, 11.867263], [1.42708, 1.42688, 19.612956], [4.28108, 1.42712, 3.624122], [4.28108, 1.42712, 11.369815], [4.28108, 1.42712, 19.115508], [1.42692, 4.28088, 4.12157], [1.42692, 4.28088, 11.867263], [1.42692, 4.28088, 19.612956], [4.28092, 4.28112, 3.624122], [4.28092, 4.28112, 11.369815], [4.28092, 4.28112, 19.115508], [5.33332, 0.000163, 5.809269], [5.33332, 0.000163, 13.554962], [3.22868, 2.854163, 5.809269], [3.22868, 2.854163, 13.554962], [3.22868, 2.854163, 21.300655], [0.0, 0.0, 0.0], [0.0, 0.0, 7.745693], [0.0, 0.0, 15.491386], [2.854, 2.854, 7.745693], [2.854, 2.854, 15.491386], [0.0, 0.0, 3.872846], [0.0, 0.0, 11.618539], [0.0, 0.0, 19.364232], [2.854, 2.854, 3.872846], [2.854, 2.854, 11.618539], [2.854, 2.854, 19.364232], [2.882654, 5.707955, 1.936423], [2.882654, 5.707955, 9.682116], [2.882654, 5.707955, 17.427809], [5.679346, 2.853955, 1.936423], [5.679346, 2.853955, 9.682116], [5.679346, 2.853955, 17.427809], [2.825346, 4.5e-05, 5.809269], [2.825346, 4.5e-05, 13.554962], [0.028654, 2.854045, 5.809269], [0.028654, 2.854045, 13.554962], [0.028654, 2.854045, 21.300655], [1.426796, 1.42719, 23.013528], [1.426796, 1.42719, 30.771375], [1.426796, 1.42719, 38.529222], [4.280796, 1.42681, 23.466708], [4.280796, 1.42681, 31.224555], [4.280796, 1.42681, 38.982402], [4.280796, 1.42681, 0.22659], [1.427204, 4.28119, 23.013528], [1.427204, 4.28119, 30.771375], [1.427204, 4.28119, 38.529222], [4.281204, 4.28081, 23.466708], [4.281204, 4.28081, 31.224555], [4.281204, 4.28081, 38.982402], [4.281204, 4.28081, 0.22659], [0.341435, 9.6e-05, 25.17958], [0.341435, 9.6e-05, 32.937427], [0.341435, 9.6e-05, 40.695274], [2.512565, 2.854096, 25.17958], [2.512565, 2.854096, 32.937427], [2.512565, 2.854096, 40.695274], [1.426796, 1.42719, 27.345632], [1.426796, 1.42719, 35.103479], [1.426796, 1.42719, 42.861326], [4.280796, 1.42681, 26.892451], [4.280796, 1.42681, 34.650298], [4.280796, 1.42681, 42.408145], [1.427204, 4.28119, 27.345632], [1.427204, 4.28119, 35.103479], [1.427204, 4.28119, 42.861326], [4.281204, 4.28081, 26.892451], [4.281204, 4.28081, 34.650298], [4.281204, 4.28081, 42.408145], [5.366565, 5.707904, 21.300656], [5.366565, 5.707904, 29.058503], [5.366565, 5.707904, 36.81635], [5.366565, 5.707904, 44.574197], [3.195435, 2.853904, 29.058503], [3.195435, 2.853904, 36.81635], [3.195435, 2.853904, 44.574197], [0.0, 0.0, 23.240118], [0.0, 0.0, 30.997965], [0.0, 0.0, 38.755812], [2.854, 2.854, 23.240118], [2.854, 2.854, 30.997965], [2.854, 2.854, 38.755812], [2.854, 2.854, 0.0], [0.0, 0.0, 27.119041], [0.0, 0.0, 34.876888], [0.0, 0.0, 42.634735], [2.854, 2.854, 27.119041], [2.854, 2.854, 34.876888], [2.854, 2.854, 42.634735], [2.879116, 5.707968, 25.17958], [2.879116, 5.707968, 32.937427], [2.879116, 5.707968, 40.695274], [5.682884, 2.853968, 25.17958], [5.682884, 2.853968, 32.937427], [5.682884, 2.853968, 40.695274], [2.828884, 3.2e-05, 21.300656], [2.828884, 3.2e-05, 29.058503], [2.828884, 3.2e-05, 36.81635], [2.828884, 3.2e-05, 44.574197], [0.025116, 2.854032, 29.058503], [0.025116, 2.854032, 36.81635], [0.025116, 2.854032, 44.574197]]}, "structure_after_relaxing_A": {"symbols": ["O", "O", "O", "O", "O", "O", "O", "O", "O", "O", "O", "O", "O", "O", "O", "O", "O", "O", "O", "O", "O", "O", "O", "O", "O", "O", "O", "O", "O", "O", "O", "O", "O", "Nb", "Nb", "Nb", "Nb", "Nb", "Nb", "Nb", "Nb", "Nb", "Nb", "Nb", "Ag", "Ag", "Ag", "Ag", "Ag", "Ag", "Ag", "Ag", "Ag", "Ag", "Ag", "O", "O", "O", "O", "O", "O", "O", "O", "O", "O", "O", "O", "O", "O", "O", "O", "O", "O", "O", "O", "O", "O", "O", "O", "O", "O", "O", "O", "O", "O", "O", "O", "O", "O", "O", "O", "O", "O", "O", "Ta", "Ta", "Ta", "Ta", "Ta", "Ta", "Ta", "Ta", "Ta", "Ta", "Ta", "Ta", "Ta", "Ag", "Ag", "Ag", "Ag", "Ag", "Ag", "Ag", "Ag", "Ag", "Ag", "Ag", "Ag", "Ag"], "cell": [[5.708, 0.0, 0.0], [0.0, 5.708, 0.0], [0.0, 0.0, 46.513659]], "positions": [[1.432711, 1.429098, 46.274461], [1.42708, 1.42688, 7.496968], [1.424478, 1.426808, 15.241609], [4.28108, 1.42712, 7.994417], [4.277982, 1.427075, 15.74025], [1.432551, 4.278662, 46.274461], [1.42692, 4.28088, 7.496968], [1.424318, 4.280952, 15.241609], [4.28092, 4.28112, 7.994417], [4.277822, 4.281165, 15.74025], [0.367828, 5.707837, 1.935745], [0.37468, 5.707837, 9.682116], [0.367823, 5.707837, 17.427537], [2.489251, 2.853837, 1.936372], [2.47932, 2.853837, 9.682116], [2.474548, 2.853837, 17.426307], [1.427811, 1.426613, 4.120862], [1.42708, 1.42688, 11.867263], [1.416101, 1.42759, 19.606355], [4.282361, 1.427009, 3.626314], [4.28108, 1.42712, 11.369815], [4.270379, 1.426487, 19.117017], [1.427651, 4.281147, 4.120862], [1.42692, 4.28088, 11.867263], [1.415941, 4.28017, 19.606355], [4.282201, 4.281231, 3.626314], [4.28092, 4.28112, 11.369815], [4.270219, 4.281753, 19.117017], [5.333464, 0.000163, 5.809822], [5.33332, 0.000163, 13.554962], [3.228844, 2.854163, 5.809059], [3.22868, 2.854163, 13.554962], [3.203146, 2.854163, 21.301477], [0.001922, 0.0, -0.001427], [0.0, 0.0, 7.745693], [-0.002862, 0.0, 15.4917], [2.854, 2.854, 7.745693], [2.851119, 2.854, 15.490998], [-0.000384, 0.0, 3.873224], [0.0, 0.0, 11.618539], [-0.012237, 0.0, 19.363623], [2.855235, 2.854, 3.872819], [2.854, 2.854, 11.618539], [2.841762, 2.854, 19.363981], [2.878038, 5.707955, 1.945322], [2.882654, 5.707955, 9.682116], [2.874531, 5.707955, 17.423093], [5.68378, 2.853955, 1.944395], [5.679346, 2.853955, 9.682116], [5.673258, 2.853955, 17.425926], [2.825189, 4.5e-05, 5.811448], [2.825346, 4.5e-05, 13.554962], [0.029599, 2.854045, 5.811088], [0.028654, 2.854045, 13.554962], [0.011175, 2.854045, 21.282122], [1.415377, 1.427811, 23.004524], [1.426796, 1.42719, 30.771375], [1.427886, 1.427307, 38.529186], [4.269592, 1.426175, 23.470934], [4.280796, 1.42681, 31.224555], [4.281996, 1.426853, 38.984047], [4.280513, 1.429301, 0.239901], [1.415785, 4.280569, 23.004524], [1.427204, 4.28119, 30.771375], [1.428294, 4.281073, 38.529186], [4.27, 4.281445, 23.470934], [4.281204, 4.28081, 31.224555], [4.282404, 4.280767, 38.984047], [4.280921, 4.278319, 0.239901], [0.33845, 9.6e-05, 25.178049], [0.341435, 9.6e-05, 32.937427], [0.345393, 9.6e-05, 40.695373], [2.501849, 2.854096, 25.178691], [2.512565, 2.854096, 32.937427], [2.513668, 2.854096, 40.696843], [1.42264, 1.427123, 27.346056], [1.426796, 1.42719, 35.103479], [1.429571, 1.426943, 42.866851], [4.276376, 1.426846, 26.890229], [4.280796, 1.42681, 34.650298], [4.283973, 1.426618, 42.405662], [1.423048, 4.281257, 27.346056], [1.427204, 4.28119, 35.103479], [1.429979, 4.281437, 42.866851], [4.276784, 4.280774, 26.890229], [4.281204, 4.28081, 34.650298], [4.284381, 4.281002, 42.405662], [5.338194, 5.707904, 21.301433], [5.364801, 5.707904, 29.058118], [5.366565, 5.707904, 36.81635], [5.357458, 5.707904, 44.574566], [3.193323, 2.853904, 29.057536], [3.195435, 2.853904, 36.81635], [3.210631, 2.853904, 44.57431], [-0.012411, 0.0, 23.23993], [0.0, 0.0, 30.997965], [0.001114, 0.0, 38.756154], [2.841494, 2.854, 23.239427], [2.854, 2.854, 30.997965], [2.855115, 2.854, 38.756585], [2.857726, 2.854, -0.000973], [-0.003959, 0.0, 27.118356], [0.0, 0.0, 34.876888], [0.002272, 0.0, 42.634869], [2.849189, 2.854, 27.118574], [2.854, 2.854, 34.876888], [2.858469, 2.854, 42.636153], [2.872529, 5.707968, 25.177201], [2.879116, 5.707968, 32.937427], [2.881068, 5.707968, 40.698611], [5.673034, 2.853968, 25.174782], [5.682884, 2.853968, 32.937427], [5.686204, 2.853968, 40.698182], [2.812765, 3.2e-05, 21.282381], [2.827508, 3.2e-05, 29.057541], [2.828884, 3.2e-05, 36.81635], [2.829693, 3.2e-05, 44.583022], [0.022872, 2.854032, 29.058518], [0.025116, 2.854032, 36.81635], [0.035652, 2.854032, 44.584431]]}}, "run_times": ["r²SCAN relaxation of a strained layer in the DFT code, 4 runs (20 atoms): 21 to 70 s each on 16 vCPUs (AMD EPYC, Intel Xeon).", "r²SCAN bands and permittivity of a strained layer in the DFT code, 2 runs (20 atoms): 102 to 118 s each on 16 vCPUs (AMD EPYC).", "r²SCAN, HSE06, dielectric-dependent hybrid and spin–orbit levels of a strained layer in the DFT code, 2 runs (20 atoms): 105 to 164 s each on 16 vCPUs (AMD EPYC, Intel Xeon).", "r²SCAN relaxation of the superlattice (120 atoms): 618 s on 16 vCPUs (Intel Xeon)."]}